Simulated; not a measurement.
{"reaction": "PbEt4 → PbHEt3 + C2H4", "what": "β-Hydride elimination from Et in tetraethyllead, in the gas", "ligands": {"Et": "ethyl"}, "about": "Each species is calculated as one uncharged molecule in vacuum, in its lowest form found, whatever its form in a real solid, liquid or vapour. Molecules are chosen to fill series, and some have never been made.", "series": ["β-Hydride elimination from Et in MEt4, in the gas", "β-Hydride elimination from X in PbX4, in the gas"], "method": {"program": "The DFT code, in Gaussian basis sets, with all electrons and scalar relativity (X2C).", "structures": "Shapes, conformers and spins were searched with the learned potential OrbMol-v2. The lowest few of each spin were then relaxed in PBE0-D3(BJ), which also gave the harmonic vibrations. That used x2c-TZVPPall on C and H, and the energies' basis on other atoms.", "energies": "Single points on those structures, each with a search for lower electronic states, in x2c-TZVPPall (quadruple zeta from K on) with added diffuse functions, and with no counterpoise correction. Open shells are unrestricted, and so is a singlet where that lowers it. Each species has the spin that is lowest in ωB97M-V, which is the main method. ωB97M(2) is a double hybrid.", "CCSD(T)": "On restricted Hartree–Fock orbitals, in x2c-TZVPPall, plus MP2's change on going to x2c-QZVPPall with added diffuse functions. Hf to Hg instead have cc-pwCVTZ-PP and cc-pwCVQZ-PP, with core potentials. The valence is correlated, with any shells just under it, and the rest is frozen. It isn't extrapolated to a complete basis.", "thermal_terms": "An ideal gas at 1 bar, of rigid rotors with PBE0-D3(BJ)'s unscaled harmonic vibrations. The entropy of modes under about 100 cm⁻¹ is damped by Grimme's formula. Only one conformer counts, so entropies and free energies of floppy molecules are rough. All the methods share these terms, and the spin–orbit shift.", "charges_and_bond_orders": "Intrinsic charges and spin populations come from the DFT code's own form of intrinsic atomic orbitals, and bond orders are Wiberg–Mayer indices in similar orbitals.", "spin_orbit_coupling": "Its shift is that of self-consistent two-component PBE0, in a triple-zeta basis with spin–orbit core potentials on heavy atoms. A light degenerate radical has its first-order lowering instead, and a free F, Cl or Br atom has its hydride's shift plus that lowering (an atom's from the DFT code's built-in PBE atom)."}, "check_against_measurements": "This kind of step is unchecked, as the check had no such case. On 16 measured enthalpies of reductive elimination (of H2, CH4, SiH4 or a halogen, mostly from groups 13 and 14), ωB97M-V is off by a mean of 11 kJ/mol (3.7%), and passes the marks that were set beforehand.", "check_of_the_search": "Of 139 random reactions that were searched again, with 2.5 times the effort and other random starts, 0 of 263 species and 2 of 32 saddles came out over 4 kJ/mol lower. The largest fall in a barrier was 41 kJ/mol (13%). The reaction enthalpies moved by a mean of 0.1 kJ/mol (0.04%). That leaves out 1 whose repeat hadn't ended.", "products_less_reactants": {"enthalpy_at_298_K_kJ_per_mol": {"ωB97M-V": 99.0, "PBE0-D3(BJ)": 112.6, "r²SCAN-D4": 104.6, "ωB97M(2)": 103.2, "CCSD(T)": 99.9}, "agreement": "The 5 values agree on its sign. They span 14 kJ/mol, or 14% of ωB97M-V's.", "its_parts_kJ_per_mol": {"ωB97M-V electronic energy": 116.5, "spin–orbit shift": -0.1, "PBE0-D3(BJ) zero-point energy": -17.9, "heating to 298 K": 0.5}, "PBE0-D3(BJ)_entropy_at_298_K_J_per_mol_K": 132, "ωB97M-V_Gibbs_energy_at_1_bar_kJ_per_mol": {"298 K": 60, "500 K": 30, "700 K": 1}, "D3(BJ)_dispersion's_part_of_PBE0's_value_kJ_per_mol": 10.6}, "barrier": {"path": "One step, in the reactant's spin, in which a hydrogen moves from the ligand's β carbon to the centre, through a four-membered ring. No other mechanism was searched, and one may be faster.", "search": "It's the lowest found in 40 tries with the learned potential OrbMol-v2, refined in ωB97M-V. It was followed downhill to both sides in ωB97M-V too.", "check_against_measurements": "This reaction counts as unchecked, as the check had too few cases like it. A check on 9 measured activation energies (of β-hydride elimination from alkyls of B, Al and Ga, and of the decay of SiH4, Si2H6 and GeH4) missed its marks, as only 5 gave a saddle in PBE0. With ωB97M-V added for such saddles, 9 of the same cases give one, and ωB97M-V is off by a mean of 10 kJ/mol (6.3%), and most on Si2H6, whose saddle lies under its products. Its changes between like molecules are 83% off, and too few are clear for a verdict.", "notes": ["PBE0-D3(BJ) gave no saddle here that could be followed down to both sides, so for this barrier the structures and vibrations of the saddle and the reactants are ωB97M-V's."], "from_the_separate_reactants_to_the_saddle_without_tunnelling": {"enthalpy_at_298_K_kJ_per_mol": {"ωB97M-V": 290.1, "PBE0-D3(BJ)": 268.3, "r²SCAN-D4": 244.7, "ωB97M(2)": 287.0, "CCSD(T)": 271.2}, "agreement": "The 5 values agree on its sign. They span 45 kJ/mol, or 16% of ωB97M-V's.", "its_parts_kJ_per_mol": {"ωB97M-V electronic energy": 306.1, "spin–orbit shift": 0.1, "ωB97M-V zero-point energy": -13.3, "heating to 298 K": -2.8}, "ωB97M-V_entropy_at_298_K_J_per_mol_K": -30, "ωB97M-V_Gibbs_energy_at_1_bar_kJ_per_mol": {"298 K": 299, "500 K": 302, "700 K": 304}, "D3(BJ)_dispersion's_part_of_PBE0's_value_kJ_per_mol": -3.5}, "saddle_in_ωB97M-V_with_PBE0's_charges_and_orders": {"imaginary_wavenumber_cm⁻¹": 821, "breaking": [{"bond": "C–H", "length_Å": 1.338, "order": 0.56}, {"bond": "Pb–C", "length_Å": 2.854, "order": 0.53}], "forming": [{"bond": "Pb–H", "length_Å": 2.07, "order": 0.38}], "moving_hydrogen's_intrinsic_charge_e": 0.01, "centre's_intrinsic_charge_e": 0.77, "atoms_Å": "Pb 0.000 0.000 0.000; C -1.526 2.672 -0.359; C -1.513 1.514 0.625; H -0.562 3.181 -0.392; H -1.761 2.342 -1.370; H -2.279 3.411 -0.074; H -2.472 1.000 0.660; H -1.252 1.824 1.632; C 0.605 0.365 2.819; C -0.501 -0.510 2.763; H 1.536 -0.024 3.219; H 1.088 0.698 1.617; H 0.412 1.380 3.156; H -1.506 -0.135 2.886; H -0.365 -1.576 2.871; C 0.316 -1.120 -3.029; C -0.370 0.005 -2.264; H -0.022 -2.103 -2.695; H 0.119 -1.062 -4.103; H 1.400 -1.093 -2.903; H -0.048 0.979 -2.635; H -1.454 -0.036 -2.392; C 2.121 -2.065 1.305; C 0.993 -1.983 0.296; H 2.661 -3.006 1.182; H 2.839 -1.254 1.180; H 1.756 -2.034 2.328; H 0.197 -2.692 0.512; H 1.355 -2.182 -0.711"}}, "rates": {"method": "Transition-state theory for this one path, with no tunnelling or recrossing. It's capped where the step or its reverse would outrun the collisions of hard spheres 5 Å across. It's the forward rate alone, in the high-pressure limit, so a small molecule at a reactor's pressure can be far slower, and a surface far faster. The rates aren't checked against measurements, and an error of 10 kJ/mol changes one 8-fold at 300 °C. The methods share their entropies, whose error can be tenfold too, and isn't in the spread.", "200 °C": {"log10_of_the_rate_per_s": {"ωB97M-V": -20.3, "PBE0-D3(BJ)": -17.9, "r²SCAN-D4": -15.3, "ωB97M(2)": -20.0, "CCSD(T)": -18.2}, "spread_across_methods_in_powers_of_ten": 5.0, "in_ωB97M-V": {"set_by": "the saddle", "ΔH_kJ_per_mol": 290, "log10_of_the_prefactor_of_exp(−ΔH/RT)_per_s": 11.7}}, "300 °C": {"log10_of_the_rate_per_s": {"ωB97M-V": -14.5, "PBE0-D3(BJ)": -12.5, "r²SCAN-D4": -10.4, "ωB97M(2)": -14.2, "CCSD(T)": -12.8}, "spread_across_methods_in_powers_of_ten": 4.1, "in_ωB97M-V": {"set_by": "the saddle", "ΔH_kJ_per_mol": 290, "log10_of_the_prefactor_of_exp(−ΔH/RT)_per_s": 11.9}}, "400 °C": {"log10_of_the_rate_per_s": {"ωB97M-V": -10.4, "PBE0-D3(BJ)": -8.7, "r²SCAN-D4": -6.9, "ωB97M(2)": -10.2, "CCSD(T)": -9.0}, "spread_across_methods_in_powers_of_ten": 3.5, "in_ωB97M-V": {"set_by": "the saddle", "ΔH_kJ_per_mol": 290, "log10_of_the_prefactor_of_exp(−ΔH/RT)_per_s": 12.1}}}, "species": [{"species": "PbEt4", "name": "tetraethyllead", "formula": "C8H20Pb", "spin": "singlet", "starts_relaxed": {"by the learned potential": 36, "by DFT, until clearly higher": 3}, "in_PBE0-D3(BJ)": {"bonds_to_the_centre": [{"ligand": "Et", "count": 4, "distances_Å": {"Pb–C": 2.242}, "bond_order": 0.84, "relaxed_force_constant_N_per_m": 171, "ligand's_intrinsic_charge_e": -0.24}], "angles_degrees": {"C–Pb–C": [107, 108, 109, 110, 111, 112]}, "centre's_charge_e": {"intrinsic": 0.94, "Bader": 1.14}, "dipole_moment_D": 0.17, "highest_filled_level_eV": -6.67, "orbital_gap_eV": 6.33, "zero_point_energy_kJ_per_mol": 679.0, "entropy_at_298_K_J_per_mol_K": 545, "strongest_harmonic_infrared_bands_[cm⁻¹,km/mol]": [[467, 58], [1189, 48], [3026, 220], [3089, 151], [3127, 103]], "atoms_Å": "Pb 0.000 0.000 0.000; C -2.039 2.316 -0.579; C -2.052 0.809 -0.401; H -1.676 2.825 0.318; H -1.392 2.620 -1.405; H -3.039 2.710 -0.790; H -2.424 0.303 -1.293; H -2.687 0.508 0.434; C 1.605 2.156 1.655; C 0.803 0.891 1.896; H 1.994 2.574 2.589; H 2.461 1.973 1.002; H 1.002 2.934 1.180; H -0.059 1.079 2.539; H 1.407 0.121 2.379; C 0.697 0.205 -3.058; C 1.296 0.622 -1.726; H -0.291 0.646 -3.212; H 1.322 0.512 -3.902; H 0.577 -0.880 -3.125; H 2.280 0.176 -1.572; H 1.417 1.705 -1.664; C 1.428 -2.794 0.080; C 0.016 -2.239 0.110; H 1.436 -3.888 0.126; H 1.955 -2.507 -0.834; H 2.024 -2.433 0.922; H -0.507 -2.521 1.025; H -0.576 -2.602 -0.731"}}, {"species": "PbHEt3", "name": "triethylhydridolead", "formula": "C6H16Pb", "spin": "singlet", "starts_relaxed": {"by the learned potential": 32, "by DFT, until clearly higher": 3}, "in_PBE0-D3(BJ)": {"bonds_to_the_centre": [{"ligand": "H", "count": 1, "distances_Å": {"Pb–H": 1.772}, "bond_order": 0.91, "relaxed_force_constant_N_per_m": 182, "ligand's_intrinsic_charge_e": -0.14}, {"ligand": "Et", "count": 3, "distances_Å": {"Pb–C": 2.24}, "bond_order": 0.86, "relaxed_force_constant_N_per_m": 173, "ligand's_intrinsic_charge_e": -0.22}], "angles_degrees": {"C–Pb–C": [109], "C–Pb–H": [110]}, "centre's_charge_e": {"intrinsic": 0.81, "Bader": 1.09}, "dipole_moment_D": 0.76, "highest_filled_level_eV": -6.86, "orbital_gap_eV": 6.58, "zero_point_energy_kJ_per_mol": 526.9, "entropy_at_298_K_J_per_mol_K": 459, "strongest_harmonic_infrared_bands_[cm⁻¹,km/mol]": [[507, 210], [682, 69], [1773, 345], [3029, 134], [3092, 114]], "atoms_Å": "Pb 0.000 0.000 0.000; H 0.836 0.578 -1.452; C -2.857 0.545 1.212; C -1.794 1.276 0.412; H -3.192 -0.363 0.705; H -2.490 0.248 2.197; H -3.741 1.169 1.371; H -1.439 2.166 0.934; H -2.174 1.597 -0.559; C 0.635 0.213 3.080; C 1.379 0.097 1.762; H 1.326 0.295 3.926; H 0.001 -0.657 3.265; H -0.010 1.094 3.104; H 2.032 0.954 1.594; H 2.001 -0.799 1.729; C -0.814 -2.867 1.025; C -0.664 -2.120 -0.288; H -1.577 -2.416 1.663; H 0.119 -2.878 1.593; H -1.104 -3.910 0.863; H 0.078 -2.590 -0.934; H -1.604 -2.087 -0.841"}}, {"species": "C2H4", "name": "ethylene", "formula": "C2H4", "smiles": "C=C", "spin": "singlet"}], "run_times": ["search over shapes, conformers and spins, with the learned potential OrbMol-v2, 3 runs (6 to 29 atoms): 14 to 307 s each on 4 vCPUs (AMD EPYC).", "PBE0-D3(BJ) relaxations and vibrations, in the DFT code (29 atoms): 413 s on 16 vCPUs (AMD EPYC).", "single points in four functionals, with PBE0's charges and bond orders, in the DFT code, 3 runs (29 atoms): 153 to 512 s each on 16 vCPUs (AMD EPYC).", "PBE0-D3(BJ) relaxations and vibrations, in the DFT code (23 atoms): 483 s on 8 vCPUs (AMD EPYC).", "single points in four functionals, with PBE0's charges and bond orders, in the DFT code (23 atoms): 221 s on 8 vCPUs (AMD EPYC).", "PBE0-D3(BJ) relaxations and vibrations, in the DFT code (6 atoms): 10 s on 4 vCPUs (AMD EPYC).", "single points in four functionals, with PBE0's charges and bond orders, in the DFT code (6 atoms): 17 s on 4 vCPUs (AMD EPYC).", "PBE0 single points without and with spin–orbit coupling, in the DFT code, 4 runs (23 to 29 atoms): 18 to 36 s each on 8 vCPUs (AMD EPYC).", "CCSD(T) in a triple-zeta basis, and MP2 in a quadruple-zeta one, in the DFT code, 3 runs (29 atoms): 31 to 43 s each on one H200.", "CCSD(T) in a triple-zeta basis, and MP2 in a quadruple-zeta one, in the DFT code (23 atoms): 311 s on 32 vCPUs (AMD EPYC).", "PBE0 single points without and with spin–orbit coupling, in the DFT code (6 atoms): 3 s on 4 vCPUs (AMD EPYC).", "CCSD(T) in a triple-zeta basis, and MP2 in a quadruple-zeta one, in the DFT code (6 atoms): 5 s on 4 vCPUs (AMD EPYC).", "search for the saddle point, with the learned potential OrbMol-v2 (29 atoms): 1,405 s on 4 vCPUs (AMD EPYC).", "PBE0-D3(BJ) saddle search and vibrations, in the DFT code (29 atoms): 117 s on 16 vCPUs (AMD EPYC).", "ωB97M-V saddle search, relaxations and vibrations, in the DFT code (29 atoms): 1,690 s on 16 vCPUs (AMD EPYC)."]}